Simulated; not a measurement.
{"formula": "Mg2ZnSn", "space_group": "P4/mmm", "property": "optical response and colour of a metal", "method": {"name": "r²SCAN", "program": "dft", "known_error": "In our tests on 21 metals, its reflectance near 633 nm missed the measured one by 4 percentage points in the median, but by 19 to 28 in copper, TiN and AuAl₂, and in an earlier test by 38 in VN."}, "notes": ["The spectrum is that of independent particles, without local fields or spin–orbit coupling. The free electrons' damping isn't calculated, but taken as 0.1 eV. The transitions between bands are smeared by 0.1 eV, and their lifetimes, which would smooth peaks and dips, are left out.", "A reflectance is a flat surface's at normal incidence, and the colour is that of its mirror reflection in daylight. They and ε are means over polarisations. The film is free-standing and has that mean ε, and the sunlight is AM1.5G. The sphere is far smaller than the wavelength, and a value for a range is a mean over photon energy. The dip is the lowest clear local minimum from 390 to 750 nm, and its place is only rough.", "The lowest plasmon is taken as the first energy at which ε₁ rises through zero with an ε₂ under 2, or under 5 if that zero is sharp. The strongest peak of energy loss can lie far higher. Over 8 eV ε₁ often grazes zero, so the plasmon can be many eV wide, and another zero could have counted. Its energy hasn't been tested against measurement.", "The remaining notes are on the crystal's structure and ground state.", "r²SCAN puts grey tin, the reference for Sn, about 0.1 eV per atom too far below white tin, the metal (against the real difference in Mehl et al., arXiv:2010.07168). So a metal's formation energy can be about 0.1 eV too high for each Sn atom, as our fit to measured intermetallics also finds, with a wide scatter. That changes its energy above the hull only where elemental Sn is a competing phase."], "values": {"unscreened_plasma_energy_of_free_electrons_eV": 8.23, "least_unscreened_plasma_energy_over_polarisations_eV": 7.74, "polarisation_of_plasmon_and_onset": "none, as they are those of the mean ε", "lowest_plasmon_eV": 12.71, "interband_onset_eV": null, "reflectance_percent": {"450 nm": 80, "550 nm": 78, "633 nm": 68, "650 nm": 67}, "permittivity_at_633_nm": {"ε1": -16, "ε2": 30}, "dip_in_reflectance": {"wavelength_nm": 720, "reflectance_percent": 62}, "interband_ε2": {"0.5 eV": 51, "0.75 eV": 14, "1 eV": 9.0, "1.25 eV": 20, "1.5 eV": 41, "2 eV": 29, "3 eV": 12, "5 eV": 2.2}, "plasmonic_quality_−ε1/ε2_at_633_nm": 0.52, "colour_CIELAB": {"L*": 90, "a*": -4, "b*": -3, "C*": 5}, "sunlight_absorbed_by_an_opaque_piece_percent": 24, "daylight_through_a_10_nm_film_percent": 11, "width_of_hyperbolic_range_eV": 0.02, "absorption_of_a_small_sphere_in_water_um2_per_um3": {"400 to 700 nm": 6.5, "700 to 1350 nm": 4.6}, "mean_interband_ε2_from_800_to_2500_nm": 23}, "structure": {"cell": {"a": 4.367, "c": 4.239}, "sites": [["Mg", "2e", 0, 0.5, 0.5], ["Zn", "1a", 0, 0, 0], ["Sn", "1c", 0.5, 0.5, 0]], "relaxed_in": "r²SCAN", "starting_structure": "a calculated one from the Alexandria database"}, "ground_state": {"method": "r²SCAN", "program": "dft", "energy_above_hull_meV_per_atom": 132, "magnetic_order": "none"}, "notes_on_the_results": {"notes": ["The free electrons' plasma energy is 8.23 eV (8.5 across c and 7.7 along c). The mean ε₁ first rises through zero at 1.41 eV, but with an ε₂ of 34 that is too damped to count as a plasmon. The lowest zero that is sharp, or has little loss, is the plasmon at 12.71 eV.", "Up to 8 eV, the mean ε₂ of the transitions between bands has local peaks of 51 at 0.5 eV and 47 at 1.6 eV. It is already over 1 at 0.3 eV, the lowest energy that is looked at, so no onset is given. A clear window, in which it stays under 1 just above the plasmon, is looked for only where the plasmon lies under 5 eV.", "At 633 nm, by axis, ε is −33 + 38i across c and 19 + 14i along c. Depending on the polarisation, it reflects 79% across c and 45% along c, a contrast of 34 points.", "Between 0.5 and 5 eV, a small sphere of it in water absorbs with its most prominent peak at 1.59 eV, where its cross-section for each volume is 9.8 μm² per μm³ and ε is −3.6 + 6.9i for the polarisation that absorbs most. By 5 eV that cross-section has risen further, to 80. The sphere's plasmon needs ε₁ near −3.5 and a small ε₂.", "From 1.66 eV to 2.32 eV, ε₁ is negative for one polarisation and positive for another, and that is the widest of several such stretches. But to count as hyperbolic it has to be larger in size than ε₂ in both, and no such range is 0.05 eV wide. Within that stretch it comes nearest at 2.05 eV, where ε is −35 + 34i across c and 27 + 24i along c."]}, "run_times": {"this_property": ["r²SCAN single point with independent-particle optics (4 atoms, 686 k-points, 50 bands, k·p interpolation between the k-points): 39 s on 4 vCPUs (Intel Xeon)."]}}